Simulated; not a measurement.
{"formula": "Ca3Ni6Sb4As2", "space_group": "Immm", "property": "band gap", "method": {"name": "HSE06, without phonons or spin–orbit coupling, but for the values that name the coupling", "program": "dft", "known_error": "In our tests HSE06 closed several narrow gaps, of up to 0.3 eV, and an optical one of 0.75 eV. A zero can also be false where the real crystal has a lower symmetry."}, "structure": {"cell": {"a": 4.22, "b": 10.468, "c": 12.795}, "sites": [["Ca", "2a", 0, 0, 0], ["Ca", "4i", 0, 0, 0.3391], ["Ni", "4h", 0, 0.2291, 0.5], ["Ni", "8l", 0, 0.2614, 0.1484], ["Sb", "8l", 0, 0.3593, 0.3299], ["As", "4g", 0, 0.3772, 0]], "relaxed_in": "r²SCAN", "starting_structure": "a calculated one, made by putting other elements into a structure from the Materials Project or the Crystallography Open Database and relaxing it with the learned potential PET-OMat"}, "values": {"band_gap_eV": 0.0, "band_gap_with_spin_orbit_eV": 0.0}, "ground_state": {"method": "r²SCAN", "program": "dft", "energy_above_hull_meV_per_atom": 33, "band_gap_eV": 0.0, "band_gap_with_spin_orbit_eV": 0.0, "magnetic_order": "none"}, "notes_on_the_results": {"notes": ["When HSE06 is made self-consistent with spin–orbit coupling, there is still no gap."]}, "run_times": {"this_property": ["HSE06 single point with band energies (15 atoms, 81 k-points, bands at 11 k-points): 8.5 min on 16 vCPUs (AMD EPYC).", "r²SCAN+SOC single point with band energies (15 atoms, 96 k-points, with a search for the band edges over many further k-points): 2.1 min on 16 vCPUs (Intel Xeon).", "HSE06+SOC single point with band energies (15 atoms, 81 k-points, bands at 3 k-points): 11 min on 16 vCPUs (Intel Xeon).", "Together these used 5.7 vCPU-hours."]}}